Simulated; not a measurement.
{"formula": "MnF2·2H2O", "space_group": "C2/m", "property": "refractive index and optical absorption", "method": {"name": "r²SCAN+U+rVV10 by independent particles, moved to HSE06's gap, without excitons, local fields, phonons or spin–orbit coupling", "program": "dft", "known_error": "We have no test on magnets, and in our tests on 54 other crystals with direct gaps over 1.2 eV, it missed the refractive index measured below the gap by 3% on average."}, "notes": ["In a magnet one shift for all transitions is crude, and those within an ion's own shell, which colour many such crystals, are missing. Local fields would lower the index and the absorption most for light polarised perpendicular to its chains.", "The onsets share the error of HSE06's gap. We have no test on such salts of divalent manganese, and in our tests on ten ionic halides without moments, to which it gave 4 to 6 eV, HSE06 was 1.1 to 2.6 eV narrower than the measured band gap.", "The remaining notes are on the crystal's structure and ground state.", "In our tests on oxides of divalent Mn or Ni, the gap in r²SCAN with a U was mostly too narrow, by up to 1.8 eV.", "r²SCAN+U+rVV10 can choose the wrong magnetic order, or give one to a crystal that really has none."], "structure": {"cell": {"a": 6.377, "b": 7.859, "c": 3.241, "beta": 102.2}, "sites": [["Mn", "2a", 0, 0, 0], ["O", "4g", 0, 0.271, 0], ["H", "8j", 0.1021, 0.3449, 0.1853], ["F", "4i", 0.2255, 0, 0.5841]], "relaxed_in": "r²SCAN+U+rVV10 (U = 1.7 eV on Mn)", "starting_structure": "a calculated one, made by putting other elements into a structure from the Materials Project or the Crystallography Open Database and relaxing it with the learned potential PET-OMat"}, "values": {"refractive_index_at_long_wavelengths": 1.48, "electronic_permittivity": 2.19, "refractive_index_at_589_nm": 1.49, "refractive_index_at_589_nm_by_polarisation": {"at 36° from c": 1.45, "along b": 1.5, "at 48° from a": 1.51}, "birefringence_at_long_wavelengths": 0.061, "birefringence_at_589_nm": 0.06, "abbe_number": 79, "onset_of_direct_absorption_at_1_per_μm_eV": 6.22, "onset_above_band_gap_eV": 1.08, "onset_of_direct_absorption_at_10_per_μm_eV": 8.42, "direct_absorption_at_589_nm_per_μm": 0, "efficiency_of_an_ideal_solar_cell_0.5_μm_thick_by_direct_absorption_percent": 0.0}, "ground_state": {"method": "r²SCAN+U+rVV10", "program": "dft", "energy_above_hull_meV_per_atom": 6, "magnetic_order": "antiferromagnetic"}, "notes_on_the_results": {"notes": ["Every transition is moved up by 1.24 eV, which makes the least direct gap 5.24 eV, as in HSE06. The band gap in HSE06 is 5.13 eV, and without phonons nothing is absorbed between the two.", "The transition across r²SCAN+U+rVV10's least direct gap is forbidden or nearly so: its Kane energy 2|p|²/m is under 0.01 eV. The first transition at that point whose mean Kane energy is 1 eV or more lies 1.87 eV higher.", "Direct absorption that is under 1 per μm, but can still matter in a thick piece, begins at the least direct gap of 5.24 eV.", "Some polarisation reaches 1 per μm at 6.08 eV, and at 6.38 eV all of them do, a spread of 0.30 eV. The first polarisation lies nearly perpendicular to the ab plane and the last along b, 90° apart.", "Up to 12 eV, the mean ε₂, smoothed by 0.1 eV, has peaks of 1.2 at 9.5 eV and 1.5 at 10.5 eV."]}, "run_times": {"this_property": ["HSE06 single point with band energies (18 atoms, 45 k-points, bands at 8 k-points, spin-polarised): 34 s on 16 vCPUs (Intel Xeon).", "r²SCAN+U+rVV10 single point with independent-particle optics (18 atoms, 240 k-points, 120-point k-mesh for the optics, 97 bands, k·p interpolation between the k-points, spin-polarised): 26 s on 16 vCPUs (AMD EPYC).", "r²SCAN+U+rVV10 single point with independent-particle optics (18 atoms, 240 k-points, 1 k-point for the optics, 37 empty bands, spin-polarised): 26 s on 16 vCPUs (Intel Xeon).", "Together these used 23 vCPU-minutes."]}}